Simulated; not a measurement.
{"formula": "Zr6RuCl15", "space_group": "Im-3m", "property": "electric field gradients and quadrupole couplings", "method": {"name": "r²SCAN+rVV10", "program": "dft", "known_error": "In our tests on 74 crystals, none a known magnet or with a U, 83 quadrupole couplings lay typically 10% from the measured ones, but small ones can be far off, and in four salts with nearly degenerate d orbitals Fe's Mössbauer splittings were mostly 1.6 to 3 times too large."}, "notes": ["The gradients are for atoms at rest. Vzz is the tensor's principal value of largest size. A coupling is the size of eQVzz/h, for the isotope's tabulated quadrupole moment Q (Stone, IAEA, INDC(NDS)-0833, 2021). A site's number counts its element's sites in the structure's order.", "The gradients are those of the magnetic state, whose order, uneven filling of the orbitals or slight distortion can give a site a gradient or an asymmetry that the structure's symmetry forbids. Where it makes a site's atoms differ, the largest is given. An NQR line leaves out the hyperfine field of that order, which would split it.", "The remaining notes are on the crystal's structure and ground state.", "Without a U, r²SCAN+rVV10 can turn an insulating oxide or halide with moments into a metal.", "r²SCAN+rVV10 can give a metal moments that are too large, or that the real one lacks, and can choose the wrong order."], "caution": "Some of these results are doubtful; see the notes after them.", "structure": {"cell": {"a": 10.279}, "sites": [["Zr", "12e", 0.2461, 0, 0], ["Ru", "2a", 0, 0, 0], ["Cl", "6b", 0, 0.5, 0.5], ["Cl", "24h", 0, 0.2491, 0.2491]], "relaxed_in": "r²SCAN+rVV10", "starting_structure": "a guess, made by putting other elements into another crystal's structure, and relaxing or resizing it with learned potentials"}, "values": {"sites": {"Zr": {"Vzz_1e21_V_per_m2": -6.01, "asymmetry": 0.0, "isotope": "91Zr", "quadrupole_coupling_size_MHz": 25.6, "highest_NQR_line_MHz": 7.68}, "Ru": {"Vzz_1e21_V_per_m2": 0.0}, "Cl1": {"Vzz_1e21_V_per_m2": 10.5, "asymmetry": 0.0, "Vzz_axis": "along ⟨100⟩ (towards a neighbouring Zr)", "isotope": "35Cl", "quadrupole_coupling_size_MHz": 20.7, "highest_NQR_line_MHz": 10.4}, "Cl2": {"Vzz_1e21_V_per_m2": -5.15, "asymmetry": 0.54, "Vzz_axis": "along ⟨100⟩", "isotope": "35Cl", "quadrupole_coupling_size_MHz": 10.2, "highest_NQR_line_MHz": 5.33}}}, "ground_state": {"method": "r²SCAN+rVV10", "program": "dft", "energy_above_hull_meV_per_atom": 0, "magnetic_order": "ferromagnetic", "kind_of_order_is_decided_in_this_method": false}, "notes_on_the_results": {"notes": ["By Löwdin's projections, Cl1's p orbital along the axis of Vzz holds 1.72 electrons, and the two across it 1.89 each on average; Cl2's p orbital along the axis of Vzz holds 1.86 electrons, and the two across it 1.77 each on average. These counts move charge from anions to cations, so they compare only between sites with like neighbours, and to about 0.03 electron. In our tests an imbalance of under 0.2 electron followed the gradient poorly.", "At Zr, a coarser mesh of k-points may change the gradient by up to a quarter, or by 0.04 × 10²¹ V/m² where it is small.", "The remaining notes are on the crystal's structure and ground state.", "The magnetic order is undecided, since the lowest states are too close to rank with confidence.", "The ground state's Fermi level lies about 0.2 eV below a gap of about 1.1 eV, with 1 hole between them for every 22 atoms."]}, "run_times": {"this_property": ["r²SCAN+rVV10 single point with electric field gradients, 2 runs (22 atoms, spin-polarised): 67 s (7×7×7 k-mesh) and 2.0 min (6×6×6 k-mesh) on 16 vCPUs (Intel Xeon).", "r²SCAN+rVV10 single point (22 atoms, 6×6×6 k-mesh, spin-polarised): 65 s on 16 vCPUs (Intel Xeon).", "Together these used 67 vCPU-minutes."]}}